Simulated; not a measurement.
{"formula": "GaCr3TiSe8", "space_group": "R3m", "property": "refractive index and optical absorption", "method": {"name": "r²SCAN by independent particles, moved to HSE06's gap, without excitons, local fields, phonons or spin–orbit coupling", "program": "dft", "known_error": "We have no test on magnets, and in our tests on 54 other crystals with direct gaps over 1.2 eV, it missed the refractive index measured below the gap by 3% on average."}, "notes": ["In a magnet one shift for all transitions is crude, and those within an ion's own shell, which colour many such crystals, are missing.", "HSE06 can open a false gap in a magnetic chalcogenide, pnictide or intermetallic compound of V, Cr, Fe, Co or Ni that is really a metal, or make a real gap far too wide: in one of our tests three times the measured one.", "The onsets share the error of HSE06's gap. In our tests on 44 magnetic insulators of 3d metals, HSE06 missed the measured gap, mostly an edge of absorption, by 0.7 eV on average, and was usually too wide.", "The remaining notes are on the crystal's structure and ground state.", "r²SCAN can choose the wrong magnetic order, or give one to a crystal that really has none."], "caution": "The crystal's structure or ground state is in some doubt; see the notes after the results.", "values": {"refractive_index_at_long_wavelengths": 3.22, "electronic_permittivity": 10.4, "refractive_index_at_589_nm": 3.98, "refractive_index_at_589_nm_by_polarisation": {"across c": 4.16, "along c": 3.58}, "birefringence_at_long_wavelengths": 0.01, "birefringence_at_589_nm": 0.578, "abbe_number": null, "onset_of_direct_absorption_at_1_per_μm_eV": 1.18, "onset_above_band_gap_eV": 0.04, "onset_of_direct_absorption_at_10_per_μm_eV": 1.8, "direct_absorption_at_589_nm_per_μm": 18, "efficiency_of_an_ideal_solar_cell_0.5_μm_thick_by_direct_absorption_percent": 30.2}, "structure": {"cell": {"a": 7.411, "c": 17.917}, "sites": [["Ga", "3a", 0, 0, 0], ["Cr", "9b", 0.1587, 0.8413, 0.4576], ["Ti", "3a", 0, 0, 0.6002], ["Se", "3a", 0, 0, 0.3786], ["Se", "3a", 0, 0, 0.8647], ["Se", "9b", 0.153, 0.847, 0.7085], ["Se", "9b", 0.1675, 0.8325, 0.2026]], "relaxed_in": "r²SCAN", "starting_structure": "a guess, made by putting other elements into another crystal's structure, and relaxing or resizing it with learned potentials"}, "ground_state": {"method": "r²SCAN", "program": "dft", "energy_above_hull_meV_per_atom": 0, "magnetic_order": "antiferromagnetic", "kind_of_order_is_decided_in_this_method": false}, "notes_on_the_results": {"notes": ["Every transition is moved up by 0.35 eV, which makes the least direct gap 1.14 eV, as in HSE06. That is also its band gap.", "The transition across r²SCAN's least direct gap is weak: its Kane energy 2|p|²/m is 0.83 eV, as a mean over polarisations (1.2 across c and 0.00 along c). That is summed over the 2 transitions within about 0.03 eV of the lowest. The first transition at that point whose mean Kane energy is 1 eV or more lies 1.21 eV higher.", "Some polarisation reaches 1 per μm at 1.16 eV, and at 1.41 eV all of them do, a spread of 0.26 eV. By axis, it is first reached at 1.16 eV across c and 1.41 eV along c.", "Up to 8 eV, the mean ε₂, smoothed by 0.1 eV, has peaks of 12 at 3.2 eV and 11 at 4.2 eV.", "Light of 589 nm lies above the direct gap, so the index there is the real part of a complex one, which we haven't tested and which can change fast with the wavelength. The mean index doesn't rise from 656 nm to 486, where it is 3.79 and 3.51, so it has no Abbe number.", "Sunlight (AM1.5G) offers 43.1 mA/cm² above the band gap of 1.14 eV, of which a film 500 nm thick on a mirror, with no reflection at its front, absorbs 39.0. With only the radiative loss of a perfect absorber with that gap, a film's efficiency would be 30.2%.", "The remaining notes are on the crystal's structure and ground state.", "The magnetic order is undecided, since the lowest states are too close to rank with confidence.", "The gap depends on the order: in r²SCAN and on the same k-points, another state, with a net moment of 9.0 μB per formula unit, has a gap that is 0.47 eV narrower.", "Without a U, the gap in r²SCAN of a compound with moments on an open d shell can be several times too narrow."]}, "run_times": {"this_property": ["HSE06 single point with band energies (26 atoms, 16 k-points, bands at 2 k-points, spin-polarised): 2.0 min on 32 vCPUs (AMD EPYC).", "PBEsol+U single point (26 atoms, 4 k-points, spin-polarised): 12 s on 4 vCPUs (AMD EPYC).", "HSE06 single point (26 atoms, 16 k-points, spin-polarised): 7.5 min on 16 vCPUs (AMD EPYC).", "r²SCAN single point with independent-particle optics, 2 runs (26 atoms, 98 k-points, spin-polarised): 2.0 min (1 k-point for the optics, 78 empty bands) and 33 min (147 empty bands, k·p interpolation between the k-points) on 16 vCPUs (AMD EPYC).", "Together these used 12 vCPU-hours."]}}